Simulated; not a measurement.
{"formula": "Ti2Au3Zn3", "space_group": "R3m", "property": "electric field gradients and quadrupole couplings", "method": {"name": "r²SCAN", "program": "dft", "known_error": "These runs use's own PAW data, which differ from the ground state's."}, "notes": ["The gradients are for atoms at rest. Vzz is the tensor's principal value of largest size. A coupling is the size of eQVzz/h, for the isotope's tabulated quadrupole moment Q (Stone, IAEA, INDC(NDS)-0833, 2021). A site's number counts its element's sites in the structure's order.", "Spin–orbit coupling is left out, which can move the gradients at and beside Au. In our tests it moved some heavy elements' by next to nothing, and Bi's in Bi₂Se₃ by over half."], "caution": "Some of these results are doubtful; see the notes after them.", "values": {"sites": {"Ti1": {"Vzz_1e21_V_per_m2": -1.01, "asymmetry": 0.0, "isotope": "49Ti", "quadrupole_coupling_size_MHz": 6.06, "highest_NQR_line_MHz": 1.3}, "Ti2": {"Vzz_1e21_V_per_m2": 0.99, "asymmetry": 0.0, "isotope": "49Ti", "quadrupole_coupling_size_MHz": 5.92, "highest_NQR_line_MHz": 1.27}, "Au1": {"Vzz_1e21_V_per_m2": -0.9, "asymmetry": 0.0, "Vzz_axis": "along c (along its bonds to Ti and Zn)", "isotope": "197Au", "quadrupole_coupling_size_MHz": 11.9, "highest_NQR_line_MHz": 5.97}, "Au2": {"Vzz_1e21_V_per_m2": -4.07, "asymmetry": 0.0, "Vzz_axis": "along c (along its bonds to Ti and Zn)", "isotope": "197Au", "quadrupole_coupling_size_MHz": 53.9, "highest_NQR_line_MHz": 26.9}, "Au3": {"Vzz_1e21_V_per_m2": 8.24, "asymmetry": 0.0, "Vzz_axis": "along c (along its bonds to Ti and Zn)", "isotope": "197Au", "quadrupole_coupling_size_MHz": 109, "highest_NQR_line_MHz": 54.5}, "Zn1": {"Vzz_1e21_V_per_m2": -0.95, "asymmetry": 0.0, "isotope": "67Zn", "quadrupole_coupling_size_MHz": 2.81, "highest_NQR_line_MHz": 0.842}, "Zn2": {"Vzz_1e21_V_per_m2": -0.39, "asymmetry": 0.0, "isotope": "67Zn", "quadrupole_coupling_size_MHz": 1.14, "highest_NQR_line_MHz": 0.342}, "Zn3": {"Vzz_1e21_V_per_m2": 0.98, "asymmetry": 0.0, "isotope": "67Zn", "quadrupole_coupling_size_MHz": 2.89, "highest_NQR_line_MHz": 0.866}}}, "structure": {"cell": {"a": 4.468, "c": 21.948}, "sites": [["Ti", "3a", 0, 0, 0], ["Ti", "3a", 0, 0, 0.4982], ["Au", "3a", 0, 0, 0.1248], ["Au", "3a", 0, 0, 0.3696], ["Au", "3a", 0, 0, 0.8787], ["Zn", "3a", 0, 0, 0.249], ["Zn", "3a", 0, 0, 0.6232], ["Zn", "3a", 0, 0, 0.7477]], "relaxed_in": "r²SCAN", "starting_structure": "a calculated one from the Alexandria database"}, "ground_state": {"method": "r²SCAN", "program": "dft", "energy_above_hull_meV_per_atom": 30, "magnetic_order": "none"}, "notes_on_the_results": {"notes": ["By Löwdin's projections in the DFT code, Au1's d orbitals hold 9.65 electrons, and dxy + dx²−y² − (dxz + dyz)/2 − dz² is −0.01, with z along the axis of Vzz; Au2's d orbitals hold 9.62 electrons, and dxy + dx²−y² − (dxz + dyz)/2 − dz² is −0.02, with z along the axis of Vzz; Au3's d orbitals hold 9.63 electrons, and dxy + dx²−y² − (dxz + dyz)/2 − dz² is +0.02, with z along the axis of Vzz. These counts move charge from anions to cations, so they compare only between sites with like neighbours, and to about 0.03 electron. A positive imbalance makes Vzz more positive, but uneven p orbitals, which aren't counted, often outweigh it.", "The gradient at Au1, Au2 and Au3 is less sure than the known error says. Those of linear gold(I) were 11 to 38% too small, and those of square-planar gold(III) up to 1.9 mm/s off, most of all where the measured one is near zero.", "At Ti1, Ti2, Zn1, Zn2 and Zn3, a coarser mesh of k-points may change the gradient by up to a quarter, or by 0.04 × 10²¹ V/m² where it is small."]}, "run_times": {"this_property": ["r²SCAN single point with electric field gradients (8 atoms, 2,916 k-points): 2.9 min on 4 vCPUs (Intel Xeon).", "r²SCAN single point with electric field gradients on a coarser k-mesh as a check (8 atoms, 1,372 k-points): 85 s on 4 vCPUs (Intel Xeon).", "r²SCAN single point (8 atoms, 864 k-points): 43 s on 4 vCPUs (AMD EPYC).", "Together these used 20 vCPU-minutes."]}}